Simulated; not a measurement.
{"formula": "YCoZn11", "space_group": "C2/m", "property": "magnetic ground state among collinear orders", "method": {"name": "r²SCAN", "program": "dft", "known_error": "On metals of V to Ni other than oxides and halides in our tests, it told rightly whether a magnet has a net moment or is an antiferromagnet in 82 of 96, made strong magnets' net moments 14% too large on average, and gave moments to 13 of 22 that have no magnetic order. Its competing phases and elements may have used any of our builds. Put on one zero, their energies agreed within 0.13 meV per atom in nine of ten, but about one magnetic run in fifty ended in another state."}, "notes": ["The moments are spins alone, and a site's is that within a sphere whose radius is about 0.4 of its atom's shortest bond.", "r²SCAN puts the magnetic metals Cr, Fe and Co too low in energy beside many of their compounds, so one that has been made can seem unstable, most of all where that element is among its competing phases.", "Plain r²SCAN's moments in the antiferromagnetic metals that we tested were about right where the measured ones are large, but 1 to 2 μB too high where those are about 2 μB or less. Plain r²SCAN also gives moments, small or large, to many metals that have no magnetic order."], "caution": "Some of these results are doubtful; see the notes after them.", "values": {"magnetic_order": "antiferromagnetic", "kind_of_order_is_decided_in_this_method": true, "net_moment_μB_per_formula_unit": 0.0, "site_moments_μB": {"Y": [0.03, -0.03], "Co": [1.37, -1.37]}, "list_of_orders": [{"order": "the ground state's order (spins opposed in none of the Co–Co pairs at 5.00 Å, none at 6.65 Å and all at 6.72 Å)", "energy_meV_per_magnetic_atom": -1.4}, {"order": "spins opposed in none of the Co–Co pairs at 5.00 Å, all at 6.65 Å and all at 6.72 Å", "energy_meV_per_magnetic_atom": -0.2}, {"order": "parallel spins", "energy_meV_per_magnetic_atom": 0}, {"order": "spins opposed in none of the Co–Co pairs at 5.00 Å, all at 6.65 Å and none at 6.72 Å", "energy_meV_per_magnetic_atom": 3.0}, {"order": "spins opposed in all of the Co–Co pairs at 5.00 Å, half at 6.65 Å and half at 6.72 Å", "energy_meV_per_magnetic_atom": 35}]}, "structure": {"cell": {"a": 5.016, "b": 12.417, "c": 6.653, "beta": 111.97}, "sites": [["Y", "2a", 0, 0, 0], ["Co", "2c", 0, 0, 0.5], ["Zn", "2d", 0, 0.5, 0.5], ["Zn", "4e", 0.25, 0.25, 0], ["Zn", "8j", 0.1184, 0.3915, 0.2225], ["Zn", "8j", 0.1626, 0.1735, 0.3578]], "relaxed_in": "r²SCAN", "starting_structure": "a calculated one from the Alexandria database"}, "ground_state": {"method": "r²SCAN", "program": "dft", "energy_above_hull_meV_per_atom": 31}, "notes_on_the_results": {"notes": ["By their coarse meshes of k-points, the list's energies can be several meV off.", "Spins are parallel out to 6.66 Å, and opposed in all of the Co–Co pairs at 6.70 Å and in all at 8.75 Å. The spins form alternating (010) layers, 6.2 Å apart.", "This is the lowest state found from eight collinear starts. The list's distances and energies, per Co, are from rougher runs with fewer k-points, on the structure relaxed from parallel spins. With the two compared states relaxed and with the full k-points, this state lies 10.8 meV per Co below parallel spins. The list leaves out further states, from +21 up."]}}